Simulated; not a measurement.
{"material": "amorphous Hf₃₅Ti₃₄Sc₃₁ oxide", "nominal_atomic_percent": {"Hf": 12.3, "O": 64.85, "Sc": 10.9, "Ti": 11.95}, "how_its_cells_were_made": "The learned potential PET-MAD-S 1.6 cooled 6 melts of about 100 atoms (starting temperature 3700 to 4500 K) at 82 to 98 K/ps, with its pressure corrected to DFT's, to 45% of their starting temperature, and then to 300 K in a few ps. VASP, in r²SCAN+rVV10 without spin, then relaxed each glass's atoms and volume at 0 K. Springs kept the hot anions from pairing. So fast a quench leaves more disorder than a real glass has, and the composition may really crystallise or unmix.", "cell": "Number 3 of 6. One cell's values scatter about the glass's.", "atoms_in_the_cell": {"Hf": 13, "O": 65, "Sc": 10, "Ti": 12}, "structure": {"method": "A learned potential's quench, last relaxed in r²SCAN+rVV10 by our DFT code.", "cubic_cell_side_angstrom": 10.648, "positions_angstrom": {"Hf": [[1.24, 8.83, 4.22], [6.87, 6.24, 8.13], [3.7, 0.65, 5.95], [0.74, 1.39, 6.12], [10.38, 5.52, 3.37], [1.02, 7.62, 9.38], [7.88, 0.61, 1.36], [1.62, 5.13, 6.35], [10.07, 8.6, 1.39], [6.82, 2.17, 7.16], [4.45, 4.06, 8.84], [9.06, 10.1, 8.55], [8.26, 4.77, 5.56]], "O": [[3.38, 4.39, 7.13], [9.26, 3.77, 4.06], [7.8, 1.25, 3.39], [8.53, 3.32, 7.0], [6.3, 1.01, 0.17], [0.77, 9.32, 10.59], [4.98, 0.15, 7.48], [10.48, 3.46, 9.75], [6.76, 3.54, 4.93], [2.92, 7.97, 8.22], [5.83, 2.42, 2.47], [8.17, 8.91, 7.2], [4.15, 9.22, 5.69], [3.55, 5.79, 1.83], [7.48, 0.67, 8.34], [6.42, 9.94, 1.98], [2.34, 1.17, 7.42], [8.66, 6.08, 7.18], [2.32, 2.28, 5.0], [3.72, 0.89, 10.48], [3.78, 6.16, 5.52], [1.86, 3.9, 1.34], [5.16, 7.51, 0.7], [2.64, 3.3, 9.36], [9.89, 1.02, 4.84], [1.69, 4.96, 4.05], [1.19, 1.65, 0.2], [6.92, 8.72, 4.74], [1.8, 10.45, 5.26], [8.15, 4.96, 9.41], [0.59, 2.58, 2.93], [3.05, 1.74, 2.18], [9.88, 4.84, 1.5], [5.42, 6.25, 3.34], [10.24, 6.97, 10.58], [4.72, 0.65, 4.05], [0.69, 3.38, 6.98], [1.64, 7.47, 5.9], [4.55, 3.7, 0.31], [10.36, 5.58, 5.5], [2.77, 7.51, 10.54], [2.86, 7.71, 3.39], [5.38, 7.71, 7.52], [3.57, 9.58, 1.65], [5.38, 9.32, 9.65], [7.05, 0.68, 5.68], [8.25, 7.53, 1.53], [0.21, 7.34, 2.84], [4.99, 2.31, 5.95], [4.05, 4.02, 3.75], [5.42, 2.33, 8.69], [8.61, 9.88, 10.57], [7.43, 7.29, 9.72], [10.57, 8.68, 8.12], [9.02, 9.94, 2.51], [9.28, 2.1, 1.44], [8.46, 6.19, 3.93], [5.0, 5.96, 9.27], [6.58, 6.07, 5.7], [0.72, 5.98, 8.0], [10.02, 8.83, 5.01], [6.1, 4.37, 7.5], [7.13, 5.09, 1.27], [10.36, 0.85, 7.85], [0.91, 9.81, 2.5]], "Sc": [[4.84, 0.54, 1.89], [9.73, 4.51, 8.24], [10.01, 7.55, 6.56], [6.84, 8.57, 0.51], [1.14, 2.08, 8.85], [5.44, 4.43, 1.99], [6.29, 9.47, 6.63], [4.99, 4.45, 5.71], [1.93, 10.58, 1.01], [8.47, 10.11, 4.45]], "Ti": [[9.51, 2.15, 3.41], [3.53, 7.77, 6.47], [2.99, 2.75, 0.46], [6.84, 7.02, 4.12], [6.1, 1.85, 4.22], [8.39, 5.93, 0.37], [2.39, 3.02, 3.38], [4.44, 7.73, 9.4], [3.59, 7.73, 1.51], [5.22, 0.59, 9.42], [3.38, 5.93, 3.59], [0.09, 3.25, 0.9]]}}, "density": {"method": "The volume that VASP's r²SCAN+rVV10 gave after the learned potential's quench.", "known_error": "It was 4% from the measured density (root mean square) in 45 oxide glasses and dense films.", "g_per_cm3": 6.03}, "thermal_conductivity": {"method": "Calculated by the harmonic theory of Allen and Feldman, in r²SCAN+rVV10 without spin, by our plane-wave PAW DFT code. That relaxed the cell's atoms again at its volume, to 0.003 eV/Å, and found its force constants by perturbation theory, at 500 eV and Γ. They were interpolated to 4×4×4 wavevectors, with the long-ranged forces of the Born charges. A mode's diffusivity sums its couplings to the others by the heat flux, and we gave that sum's delta function a Gaussian's standard deviation of 1.2 meV, which is four spacings of the lower half of the modes. The modes have Bose–Einstein statistics, and the structure is frozen at every temperature. Anharmonicity, the long free paths of sound waves, any electrons' heat and a film's interfaces are left out.", "known_error": "It usually reads low, and it failed its check on films. For about 55 bulk oxide glasses at room temperature, it gave a median 0.8 of the measured value, and 0.65 to 1.1 for eight in ten. About a quarter of those were measured as diffusivities, which we multiplied by our own heat capacities. For 19 oxide and nitride films the median was 0.8 too, but that range was 0.5 to 1.6, and it predicted the changes between one laboratory's films no better than assuming none. In–Zn and In–Ga–Zn oxides read 0.45 to 0.75, and no oxide of Hf or Zr could be checked. Other temperatures are nearly unchecked, and the cold values can be much lower still, as Si₃N₄'s was at 100 K.", "at_300_k_w_per_m_k": 0.966, "along_x_y_and_z_at_300_k_w_per_m_k": [1.0, 0.938, 0.957], "by_temperature_w_per_m_k": {"100 K": 0.422, "150 K": 0.625, "200 K": 0.778, "250 K": 0.887, "300 K": 0.966, "400 K": 1.06, "500 K": 1.12, "600 K": 1.15}}, "dielectric_response": {"method": "Perturbation theory in r²SCAN+rVV10 by our DFT code, on a shifted 2×2×2 mesh, with the ions' part from the harmonic modes at Γ. One soft mode can dominate that part in a cell.", "known_error": "These weren't themselves checked against measurements. In 356 oxide cells both constants were a median 2% above those of a method in VASP, whose static constant erred by about 25% against measured oxides. That one was 1.6 to 1.8 times too high for five of nine films with much La or Zr, and only 0.4 to 0.6 of the four highest measured constants, those of Nb₂O₅, SrTa₂O₆, LaLuO₃ and a bismuth borate.", "electronic_dielectric_constant": 4.67, "static_dielectric_constant": 23.6, "mean_born_charges_e": {"Hf": 5.21, "O": -2.55, "Sc": 3.99, "Ti": 4.86}}, "run_times": ["r²SCAN+rVV10 relaxation, perturbation theory with a field and Allen–Feldman sums in our DFT code (100 atoms): 727 s on 16 vCPUs (AMD EPYC)."]}